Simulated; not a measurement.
{"formula": "MgAuSb", "space_group": "F-43m", "property": "band gap", "method": {"name": "HSE06, without phonons or spin–orbit coupling, but for the values that name the coupling", "program": "dft", "known_error": "In our tests HSE06 closed several narrow gaps, of up to 0.3 eV, and an optical one of 0.75 eV. A zero can also be false where the real crystal has a lower symmetry."}, "structure": {"cell": {"a": 6.478}, "sites": [["Mg", "4a", 0, 0, 0], ["Au", "4c", 0.25, 0.25, 0.25], ["Sb", "4b", 0.5, 0.5, 0.5]], "relaxed_in": "r²SCAN", "starting_structure": "a calculated one, made by putting other elements into a structure from the Materials Project or the Crystallography Open Database and relaxing it with the learned potential PET-OMat"}, "values": {"band_gap_eV": 0.0, "band_gap_with_spin_orbit_eV": 0.0}, "ground_state": {"method": "r²SCAN", "program": "dft", "energy_above_hull_meV_per_atom": 0, "band_gap_eV": 0.0, "band_gap_with_spin_orbit_eV": 0.0, "magnetic_order": "none"}, "notes_on_the_results": {"notes": ["The valence and conduction bands overlap, by at least 0.59 eV.", "When HSE06 is made self-consistent with spin–orbit coupling, any gap is still under 0.05 eV."]}, "run_times": {"this_property": ["HSE06 single point with band energies (3 atoms, 6×6×6 k-mesh, bands at 1 k-point): 21 s on 16 vCPUs (AMD EPYC).", "HSE06+SOC single point (3 atoms, 6×6×6 k-mesh): 31 s on 16 vCPUs (AMD EPYC).", "Together these used 14 vCPU-minutes."]}}